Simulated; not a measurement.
{"material": "amorphous SiO₂/largely crystalline HfO₂ with an oxide layer of 75% Gd and 25% Mg", "family": "dipole layers between amorphous silica and largely crystalline hafnia", "design": {"dopant": "Gd", "codopant": "Mg", "share": 25}, "added_cations_1e14_per_cm2": {"Gd": 5.44, "Mg": 1.81}, "method": "Learned potentials made this structure. NEP89 quenched the two films, and PET-MAD relaxed them, and then, with every mass set to 25 u, melted the middle of the stack at 5000 K, held it at 3200 K for 4.5 ps, cooled it to 1400 K in 9 ps and then to 100 K, and relaxed it. r²SCAN in VASP at 420 eV (PAW, Γ point, dipole correction) then relaxed it for up to 12 steps, towards 0.12 eV/Å. Atoms tagged 0 stayed where the potentials put them, and those tagged 2 moved as one body. A threshold shift is the vacuum step of a blank, which is the same stack with a layer of HfO₂, less this stack's. The learned potential is poor for open 4f shells, so it melted Y in place of Gd, and only the DFT relaxation tells the two apart. There Gd is trivalent, with its 4f electrons held in the core, so their levels are left out of the gap. Our DFT code has no PAW file of Eu, Gd or Yb with 4f in the core, so VASP calculated these cells. The undoped ones are our DFT code's.", "check_against_measurements": "This method missed its check: for six elements, differences between mean shifts were 0.32 V off, where 0.25 was allowed and predicting no change gives 0.44. That supports a large change's direction, and not its size. The other quantities are unchecked. Measured with Gd alone, in other stacks: about −0.35 V from a cap of unknown dose, though +0.11 V without the gate's silicon overlayer (Caraveo-Frescas et al., Applied Physics Letters, 2012).", "limits": "There is no silicon channel, gate metal or fixed charge, and the layer was put at the interface by hand. The potentials have no explicit long-range electrostatics. PET-MAD's energies favour large dipoles more than r²SCAN's do, so it probably exaggerates differences between layers. The slab's free faces can set its gap. The melt's height is fixed by an assumed volume for each oxide, which the added thickness mostly repeats.", "note": "This is one small glass. Its step scatters from glass to glass by 0.6 to 1.2 V, depending on the layer, so only the mean of many is a prediction. A state's shares are of its weight inside VASP's PAW spheres, and another division would give other shares.", "zero_of_the_shifts": "The blank only adds HfO₂ to HfO₂, which should shift nothing, yet its vacuum step lies 0.26 ± 0.05 V from that of the stack with no layer, for an unknown cause. So the zero of these shifts is unsure by about that much, and those from the blank were mostly more negative than the measured ones.", "threshold_shift_of_all_cells_V": {"mean": -0.456, "standard_error": 0.075, "cells": 126, "mean_from_the_stack_with_no_layer": -0.186}, "r2SCAN": {"vacuum_step_hafnia_less_silica_eV": -1.234, "slab_gap_eV": 3.686, "highest_filled_state_shares": {"O": 0.91, "Si": 0.0, "Hf": 0.01, "Gd": 0.08, "Mg": 0.0}, "lowest_empty_state_shares": {"O": 0.14, "Si": 0.0, "Hf": 0.86, "Gd": 0.0, "Mg": 0.0}, "threshold_shift_V": 0.005, "largest_force_left_eV_per_angstrom": 1.133, "dopants": {"Gd": {"effective_coordination_number": 5.1, "oxygen_bond_angstrom": 2.293, "share_of_its_oxygens_on_Si": 0.62, "share_of_its_oxygens_on_Hf": 0.31}, "Mg": {"effective_coordination_number": 3.93, "oxygen_bond_angstrom": 1.952, "share_of_its_oxygens_on_Si": 0.33, "share_of_its_oxygens_on_Hf": 0.33}}, "Si_O_Si_bridges": 41, "oxygens_on_one_Si": 14, "O_O_bonds": 0}, "structure_from_the_learned_potentials": {"cell_angstrom": [10.5, 10.5, 29.0], "elements": "O Si O O Si Si O O O O O Si O Si O Si O O Si O O O O Si Si O Si O Si O Si O O O Si Si O O Si O O O Si O Si O Si Si Si O O O Si Si O O O Si O O O O O O O Si O O O O O O O O O Hf Hf O O O O O O O O Hf O O O O O O O Hf O O O O O O Hf Hf O O O O Hf O Hf Hf O O O Hf Hf O O O O Hf O O O Hf O Hf O O O Hf Hf Hf O Hf O Hf O Hf Hf Hf Hf O O Hf Gd O O O O O Mg O Gd Gd O O Gd O O Gd O Mg Gd", "tags": "1000001100100110001011011011110010101011100100010011000011100010000010102122111222221221122212122111122111111221111212211121222222222211112211111111111111111111111", "positions_angstrom": [[8.377, 9.4, 9.641], [5.124, 1.172, 6.238], [5.323, 3.706, 8.576], [8.865, 1.651, 5.941], [7.66, 2.62, 6.46], [10.136, 1.412, 6.911], [10.48, 0.49, 12.536], [3.842, 0.648, 10.185], [8.237, 4.099, 6.208], [4.528, 6.225, 8.582], [0.344, 0.567, 15.164], [8.641, 9.618, 8.068], [7.549, 8.554, 5.217], [5.538, 10.348, 16.058], [1.818, 2.048, 16.49], [0.167, 6.698, 8.602], [8.772, 8.165, 7.366], [3.753, 8.69, 9.043], [2.908, 10.0, 9.435], [9.89, 0.076, 7.79], [9.687, 4.43, 10.149], [2.634, 2.996, 12.219], [0.75, 8.021, 7.806], [10.307, 5.587, 11.123], [0.298, 10.106, 13.888], [2.434, 0.303, 8.102], [7.156, 8.808, 10.577], [7.655, 8.245, 11.963], [2.234, 3.868, 10.97], [3.401, 4.353, 9.995], [5.025, 7.752, 8.627], [9.002, 6.321, 5.398], [6.063, 1.951, 10.352], [10.246, 2.674, 7.94], [9.543, 1.85, 12.48], [6.013, 2.256, 8.773], [10.296, 2.869, 13.521], [3.163, 4.462, 7.179], [10.225, 2.955, 9.65], [1.414, 5.242, 11.327], [6.114, 9.982, 10.921], [3.552, 1.296, 5.858], [1.809, 5.321, 6.877], [4.478, 1.059, 15.889], [9.44, 5.14, 6.426], [1.423, 5.681, 8.43], [2.34, 0.419, 6.492], [7.496, 1.769, 14.704], [8.935, 7.883, 5.758], [7.305, 10.165, 7.344], [1.873, 9.672, 10.614], [6.37, 2.906, 14.699], [4.047, 4.688, 8.571], [1.264, 8.144, 6.257], [5.156, 1.198, 7.876], [0.493, 4.634, 6.156], [6.263, 7.793, 9.663], [5.222, 0.774, 11.12], [9.452, 2.075, 10.846], [9.471, 5.82, 7.904], [0.996, 1.225, 6.087], [10.416, 8.448, 5.354], [9.958, 6.15, 12.553], [2.024, 6.709, 6.01], [6.22, 2.295, 5.748], [6.49, 9.203, 6.296], [7.465, 2.416, 8.064], [5.609, 8.139, 7.151], [10.354, 6.952, 10.155], [2.268, 9.375, 5.97], [1.294, 2.849, 10.043], [5.518, 10.246, 5.561], [4.376, 4.987, 23.733], [0.01, 5.053, 19.925], [6.861, 10.236, 21.966], [8.336, 3.237, 23.353], [9.44, 6.907, 19.661], [5.559, 8.52, 20.039], [3.054, 1.415, 19.892], [1.611, 3.233, 21.967], [4.378, 8.485, 23.73], [6.858, 3.238, 21.97], [9.583, 3.245, 21.765], [4.379, 1.486, 23.73], [5.096, 5.024, 20.015], [5.746, 4.987, 22.26], [4.336, 10.238, 21.773], [5.242, 3.258, 17.91], [2.195, 8.352, 16.457], [1.611, 6.733, 21.969], [1.936, 1.481, 23.78], [9.631, 1.489, 23.719], [8.31, 1.275, 19.359], [0.497, 4.984, 22.252], [2.733, 6.83, 13.892], [7.19, 8.488, 23.781], [1.936, 4.981, 23.782], [0.304, 1.494, 20.178], [9.985, 8.724, 13.956], [2.477, 3.586, 18.78], [1.592, 1.59, 18.492], [0.5, 8.482, 22.25], [4.332, 6.739, 21.775], [7.65, 4.141, 19.379], [8.299, 8.727, 19.516], [10.452, 3.02, 18.082], [0.063, 2.732, 15.564], [0.383, 10.255, 18.185], [6.885, 8.326, 18.124], [0.501, 1.483, 22.249], [7.191, 1.486, 23.78], [5.387, 6.864, 17.96], [8.696, 2.179, 15.717], [9.538, 10.314, 19.679], [4.304, 3.06, 19.656], [1.936, 8.485, 23.781], [7.673, 4.711, 16.531], [6.86, 6.736, 21.971], [1.613, 10.234, 21.964], [1.095, 4.926, 18.131], [3.059, 8.607, 19.746], [7.921, 6.502, 18.42], [9.629, 4.989, 23.726], [9.172, 3.011, 19.655], [9.631, 8.485, 23.721], [8.337, 6.735, 23.354], [4.331, 3.242, 21.775], [9.584, 6.738, 21.765], [7.189, 4.986, 23.783], [3.082, 3.232, 23.359], [8.337, 10.235, 23.351], [5.748, 1.486, 22.259], [9.587, 10.237, 21.765], [3.083, 10.233, 23.356], [0.289, 8.431, 20.128], [6.432, 4.92, 18.006], [2.594, 6.369, 18.478], [4.201, 6.891, 19.637], [3.083, 6.732, 23.359], [5.749, 8.487, 22.258], [4.343, 10.313, 19.534], [7.905, 8.364, 16.469], [0.085, 6.918, 17.98], [1.615, 8.524, 18.327], [7.695, 8.514, 14.048], [5.732, 10.054, 17.714], [7.623, 6.483, 14.519], [1.887, 9.734, 13.621], [0.362, 4.736, 16.216], [6.9, 0.272, 15.196], [4.818, 3.029, 15.962], [8.106, 1.478, 13.184], [2.55, 10.462, 15.767], [2.449, 0.861, 12.016], [4.582, 0.892, 12.567], [5.506, 1.438, 20.141], [1.26, 7.501, 12.693], [2.884, 10.399, 17.987], [4.959, 8.966, 15.43], [3.818, 6.985, 15.643], [4.912, 5.045, 15.815], [6.629, 4.861, 14.854], [8.999, 6.345, 16.21]]}, "structure_after_r2SCAN": {"cell_angstrom": [10.5, 10.5, 29.0], "elements": "O Si O O Si Si O O O O O Si O Si O Si O O Si O O O O Si Si O Si O Si O Si O O O Si Si O O Si O O O Si O Si O Si Si Si O O O Si Si O O O Si O O O O O O O Si O O O O O O O O O Hf Hf O O O O O O O O Hf O O O O O O O Hf O O O O O O Hf Hf O O O O Hf O Hf Hf O O O Hf Hf O O O O Hf O O O Hf O Hf O O O Hf Hf Hf O Hf O Hf O Hf Hf Hf Hf O O Hf Gd O O O O O Mg O Gd Gd O O Gd O O Gd O Mg Gd", "tags": "1000001100100110001011011011110010101011100100010011000011100010000010102122111222221221122212122111122111111221111212211121222222222211112211111111111111111111111", "positions_angstrom": [[8.331, 9.526, 9.625], [5.124, 1.172, 6.238], [5.323, 3.706, 8.576], [8.865, 1.651, 5.941], [7.66, 2.62, 6.46], [10.136, 1.412, 6.911], [10.026, 0.117, 12.247], [3.832, 0.528, 10.194], [8.237, 4.099, 6.208], [4.528, 6.225, 8.582], [0.236, 0.581, 14.807], [8.641, 9.618, 8.068], [7.549, 8.554, 5.217], [5.792, 10.676, 15.666], [2.126, 2.075, 15.627], [0.167, 6.698, 8.602], [8.772, 8.165, 7.366], [3.753, 8.69, 9.043], [2.884, 9.962, 9.392], [9.89, 0.076, 7.79], [9.664, 4.366, 10.154], [2.836, 3.145, 12.208], [0.75, 8.021, 7.806], [10.208, 5.535, 11.159], [0.133, 9.995, 13.665], [2.434, 0.303, 8.102], [7.212, 8.816, 10.585], [7.933, 8.125, 11.768], [2.248, 3.987, 11.014], [3.357, 4.459, 9.98], [5.025, 7.752, 8.627], [9.002, 6.321, 5.398], [5.976, 1.806, 10.336], [10.246, 2.674, 7.94], [9.482, 1.659, 12.062], [6.013, 2.256, 8.773], [10.624, 2.577, 12.82], [3.163, 4.462, 7.179], [10.264, 2.946, 9.578], [1.32, 5.272, 11.386], [6.194, 9.924, 11.292], [3.552, 1.296, 5.858], [1.809, 5.321, 6.877], [4.68, 1.293, 15.57], [9.44, 5.14, 6.426], [1.423, 5.681, 8.43], [2.34, 0.419, 6.492], [7.554, 2.104, 14.235], [8.935, 7.883, 5.758], [7.305, 10.165, 7.344], [1.768, 9.593, 10.471], [6.302, 3.082, 14.157], [4.047, 4.688, 8.571], [1.264, 8.144, 6.257], [5.156, 1.198, 7.876], [0.493, 4.634, 6.156], [6.229, 7.903, 9.665], [5.149, 0.666, 11.212], [9.471, 1.859, 10.443], [9.471, 5.82, 7.904], [0.996, 1.225, 6.087], [10.416, 8.448, 5.354], [9.671, 5.942, 12.596], [2.024, 6.709, 6.01], [6.22, 2.295, 5.748], [6.49, 9.203, 6.296], [7.465, 2.416, 8.064], [5.609, 8.139, 7.151], [10.346, 6.914, 10.172], [2.268, 9.375, 5.97], [1.321, 2.883, 10.115], [5.518, 10.246, 5.561], [4.553, 5.035, 22.892], [0.184, 5.063, 19.072], [7.037, 10.284, 21.124], [8.512, 3.285, 22.511], [9.635, 6.945, 18.824], [5.742, 8.536, 19.277], [3.252, 1.481, 19.054], [1.787, 3.281, 21.126], [4.555, 8.533, 22.889], [7.034, 3.286, 21.129], [9.76, 3.293, 20.924], [4.555, 1.534, 22.889], [5.312, 5.081, 19.209], [5.922, 5.035, 21.419], [4.512, 10.286, 20.932], [5.463, 3.385, 17.154], [2.542, 8.332, 15.672], [1.787, 6.781, 21.128], [2.113, 1.529, 22.939], [9.807, 1.537, 22.878], [8.576, 1.295, 18.5], [0.674, 5.032, 21.411], [3.184, 7.25, 12.846], [7.367, 8.536, 22.94], [2.112, 5.029, 22.941], [0.544, 1.555, 19.336], [9.979, 8.543, 13.816], [2.688, 3.633, 17.902], [1.84, 1.595, 17.651], [0.677, 8.53, 21.408], [4.509, 6.787, 20.933], [7.907, 4.028, 18.335], [8.573, 8.801, 18.648], [10.705, 3.007, 17.185], [0.306, 2.78, 14.937], [0.648, 10.27, 17.398], [7.038, 8.307, 17.467], [0.677, 1.531, 21.408], [7.368, 1.534, 22.939], [5.487, 6.943, 17.137], [8.837, 2.663, 15.012], [9.794, 10.348, 18.846], [4.498, 3.131, 18.834], [2.113, 8.533, 22.939], [7.768, 5.168, 15.614], [7.036, 6.784, 21.129], [1.79, 10.282, 21.122], [1.301, 4.999, 17.301], [3.265, 8.65, 18.934], [7.812, 6.52, 18.156], [9.806, 5.037, 22.885], [9.424, 3.027, 18.783], [9.807, 8.533, 22.88], [8.513, 6.783, 22.512], [4.507, 3.29, 20.934], [9.76, 6.786, 20.923], [7.365, 5.034, 22.942], [3.258, 3.28, 22.518], [8.513, 10.283, 22.509], [5.924, 1.534, 21.417], [9.763, 10.285, 20.923], [3.26, 10.281, 22.515], [0.513, 8.448, 19.303], [6.642, 5.021, 17.215], [2.67, 6.423, 17.84], [4.369, 6.93, 18.828], [3.259, 6.78, 22.518], [5.925, 8.535, 21.417], [4.517, 10.362, 18.787], [8.015, 8.27, 15.789], [0.178, 6.916, 17.089], [1.845, 8.531, 17.5], [7.342, 8.842, 13.688], [6.002, 10.154, 17.207], [6.443, 6.95, 13.964], [1.716, 9.804, 13.175], [0.662, 4.771, 15.364], [7.16, 0.614, 14.884], [4.634, 3.181, 15.341], [7.984, 1.767, 12.688], [2.97, 10.46, 14.967], [2.14, 1.096, 11.78], [4.298, 0.749, 12.573], [5.68, 1.513, 19.343], [1.436, 7.801, 12.056], [3.097, 10.399, 17.207], [5.19, 9.392, 14.86], [4.362, 7.132, 14.662], [4.746, 5.077, 15.151], [6.43, 5.013, 14.175], [9.312, 6.5, 14.932]]}, "run_times": ["melt and quench of 2 cells with the learned potential PET-MAD, 64 runs (163 atoms): 2,871 to 4,697 s each on 4 vCPUs (AMD EPYC).", "r²SCAN relaxation in VASP, 126 runs (163 atoms): 988 to 4,144 s each on 16 vCPUs (AMD EPYC, Intel Xeon).", "HSE06 single point in VASP, 4 runs (163 atoms): 1,244 to 1,640 s each on 16 vCPUs (AMD EPYC, Intel Xeon)."]}